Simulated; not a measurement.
{"formula": "Cr5Se8", "space_group": "C2/m", "property": "electric field gradients and quadrupole couplings", "method": {"name": "r²SCAN", "program": "dft", "known_error": "In our tests on 74 crystals, none a known magnet or with a U, 83 quadrupole couplings lay typically 10% from the measured ones, but small ones can be far off, and in four salts with nearly degenerate d orbitals Fe's Mössbauer splittings were mostly 1.6 to 3 times too large."}, "notes": ["The gradients are for atoms at rest. Vzz is the tensor's principal value of largest size. A coupling is the size of eQVzz/h, for the isotope's tabulated quadrupole moment Q (Stone, IAEA, INDC(NDS)-0833, 2021). A site's number counts its element's sites in the structure's order.", "The gradients are those of the magnetic state, whose order, uneven filling of the orbitals or slight distortion can give a site a gradient or an asymmetry that the structure's symmetry forbids. Where it makes a site's atoms differ, the largest is given. An NQR line leaves out the hyperfine field of that order, which would split it.", "The remaining notes are on the crystal's structure and ground state.", "Without a U, r²SCAN can turn an insulating sulfide or selenide with moments into a metal, as r²SCAN did GaV₄S₈ in our tests, though most such metals had no gap in HSE06 either.", "r²SCAN can give a metal moments that are too large, or that the real one lacks, and can choose the wrong order.", "r²SCAN's large moments on Cr made several metals' volumes over 5% too large in our tests."], "caution": "Some of these results are doubtful; see the notes after them.", "structure": {"cell": {"a": 18.849, "b": 3.613, "c": 9.033, "beta": 104.08}, "sites": [["Cr", "2a", 0, 0, 0], ["Cr", "4i", 0.2956, 0, 0.6591], ["Cr", "4i", 0.3436, 0, 0.0245], ["Se", "4i", 0.0862, 0, 0.8221], ["Se", "4i", 0.1698, 0, 0.4964], ["Se", "4i", 0.2379, 0, 0.1569], ["Se", "4i", 0.4248, 0, 0.8437]], "relaxed_in": "r²SCAN", "starting_structure": "a calculated one from the Open Quantum Materials Database"}, "values": {"sites": {"Cr1": {"Vzz_1e21_V_per_m2": -1.59, "asymmetry": 0.3, "Vzz_axis": "towards a neighbouring Se", "isotope": "53Cr", "quadrupole_coupling_size_MHz": 5.76, "highest_NQR_line_MHz": 2.92}, "Cr2": {"Vzz_1e21_V_per_m2": -0.65, "asymmetry": 0.77, "Vzz_axis": "at 32° to its shortest bond (to Se)", "isotope": "53Cr", "quadrupole_coupling_size_MHz": 2.35, "highest_NQR_line_MHz": 1.28}, "Cr3": {"Vzz_1e21_V_per_m2": -0.37, "asymmetry": 0.79, "Vzz_axis": "along b", "isotope": "53Cr", "quadrupole_coupling_size_MHz": 1.35, "highest_NQR_line_MHz": 0.741}, "Se1": {"Vzz_1e21_V_per_m2": -7.94, "asymmetry": 0.55}, "Se2": {"Vzz_1e21_V_per_m2": -6.09, "asymmetry": 0.3}, "Se3": {"Vzz_1e21_V_per_m2": -4.64, "asymmetry": 0.3}, "Se4": {"Vzz_1e21_V_per_m2": 4.07, "asymmetry": 0.55}}}, "ground_state": {"method": "r²SCAN", "program": "dft", "energy_above_hull_meV_per_atom": 14, "magnetic_order": "ferromagnetic"}, "notes_on_the_results": {"notes": ["By Löwdin's projections, Cr1's d orbitals hold 4.77 electrons, and dxy + dx²−y² − (dxz + dyz)/2 − dz² is −0.08, with z along the axis of Vzz; Cr2's d orbitals hold 4.77 electrons, and dxy + dx²−y² − (dxz + dyz)/2 − dz² is −0.03, with z along the axis of Vzz; Cr3's d orbitals hold 4.77 electrons, and dxy + dx²−y² − (dxz + dyz)/2 − dz² is −0.03, with z along the axis of Vzz. These counts move charge from anions to cations, so they compare only between sites with like neighbours, and to about 0.03 electron. A positive imbalance makes Vzz more positive, but uneven p orbitals, which aren't counted, often outweigh it.", "At Se1, Se2, Se3 and Se4, a coarser mesh of k-points may change the gradient by up to a quarter, or by 0.04 × 10²¹ V/m² where it is small.", "The remaining notes are on the crystal's structure and ground state.", "Another structure of this formula, one from the Materials Project in space group C2/m too but with its atoms arranged differently, lies 9 meV per atom below the crystal."]}, "run_times": {"this_property": ["r²SCAN single point with electric field gradients, 2 runs (13 atoms, spin-polarised): 69 s (360 k-points) and 1.8 min (648 k-points) on 16 vCPUs (AMD EPYC).", "r²SCAN single point (13 atoms, 432 k-points, spin-polarised): 60 s on 16 vCPUs (AMD EPYC).", "Together these used 64 vCPU-minutes."]}}